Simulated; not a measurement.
{"formula": "Ba2Mg3Zn", "space_group": "R-3m", "property": "relaxed structure and formation energy", "method": {"name": "r²SCAN", "program": "dft", "known_error": "On alloys and other crystals with few anions or none in our tests, it missed measured formation enthalpies by 0.05 eV per atom and volumes by 1.5% on average. Its competing phases and elements may have used any of our builds. Put on one zero, their energies agreed within 0.13 meV per atom in nine of ten, but about one magnetic run in fifty ended in another state."}, "notes": ["A learned potential took the relaxation's first steps, and DFT finished it. No distortion of lower symmetry was looked for, except any that an order of spins or orbitals brings, so the crystal may be unstable against one.", "The hull is built from a list of measured and predicted phases of these elements, in the same method. Most of those were relaxed by a learned potential and then loosely by DFT, which in a few left the potential's cell as it was.", "The states at the Fermi level are averaged over about 0.1 eV.", "The formation energy is relative to bcc Ba, hcp Mg and hcp Zn.", "Our list of phases has no other structure of this formula, so none was compared."], "caution": "Some of these results are doubtful; see the notes after them.", "structure": {"cell": {"a": 6.417, "c": 15.988}, "sites": [["Ba", "6c", 0, 0, 0.3726], ["Mg", "9d", 0.5, 0, 0.5], ["Zn", "3a", 0, 0, 0]], "relaxed_in": "r²SCAN", "before_relaxation": {"source": "a calculated one from the Alexandria database", "space_group": "R-3m", "cell": {"a": 6.46, "c": 15.903}, "sites": [["Ba", "6c", 0, 0, 0.3731], ["Mg", "9d", 0.5, 0, 0.5], ["Zn", "3a", 0, 0, 0]]}}, "values": {"formation_energy_eV_per_atom": -0.07, "energy_above_hull_meV_per_atom": 59, "cohesive_energy_eV_per_atom": 1.85, "band_gap_eV": 0.0, "states_at_fermi_level_per_eV_per_atom": 1.11, "unenhanced_sommerfeld_coefficient_mJ_per_K2_per_mol_of_atoms": 2.63, "density_g_per_cm3": 3.61, "volume_Å3_per_atom": 31.68, "magnetic_order": "ferromagnetic", "kind_of_order_is_decided_in_this_method": false, "net_moment_μB_per_formula_unit": 0.45, "dimensions_of_bonding": 3, "is_polar": false, "nearest_neighbours_Å": {"Mg–Mg": 3.21, "Mg–Zn": 3.25, "Ba–Zn": 3.76}, "neighbours": {"Ba": "3 Zn at 3.76 Å, 9 Mg (3 at 3.78 and 6 at 3.80 Å) and 4 Ba (3 at 3.91 and 1 at 4.07 Å)", "Mg": "4 Mg at 3.21 Å, 2 Zn at 3.25 Å and 6 Ba (2 at 3.78 and 4 at 3.80 Å) [icosahedron]", "Zn": "6 Mg at 3.25 Å and 6 Ba at 3.76 Å [icosahedron]"}, "lowest_mixture_of_other_formulas": [{"formula": "BaMg2", "space_group": "P6_3/mmc", "share_of_atoms": 0.75, "formation_energy_eV_per_atom": -0.097, "structure_is_from": "the Materials Project"}, {"formula": "Ba2Zn3", "space_group": "Immm", "share_of_atoms": 0.179, "formation_energy_eV_per_atom": -0.215, "structure_is_from": "Alexandria"}, {"formula": "BaZn5", "space_group": "Cmcm", "share_of_atoms": 0.071, "formation_energy_eV_per_atom": -0.26, "structure_is_from": "the Materials Project"}], "energy_above_that_mixture_meV_per_atom": 59}, "notes_on_the_results": {"notes": ["The magnetic order is undecided, since the lowest states are too close to rank with confidence. DFT often gives a metal weak moments that the real one lacks, so this one's may not be real."]}, "run_times": {"relaxation_and_ground_state": ["The learned potential PET-MAD, first guess at the structure, which DFT may not use (6 atoms): 10 s on 4 vCPUs (AMD EPYC).", "r²SCAN single point, 9 runs: from 5 s (6 atoms, 6×6×6 k-mesh, light settings) to 31 s (6 atoms, 8×8×8 k-mesh, spin-polarised) on 4 vCPUs (AMD EPYC), summing to 2.2 min.", "r²SCAN single point, 2 runs (12 atoms, 108 k-points, spin-polarised, light settings): 10 to 14 s each on 16 vCPUs (AMD EPYC).", "r²SCAN relaxation (6 atoms, 6×6×6 k-mesh, 4 steps): 11 s on 4 vCPUs (AMD EPYC).", "r²SCAN single point with band energies (6 atoms, 8×8×8 k-mesh, bands at 116 k-points, spin-polarised): 14 s on 16 vCPUs (AMD EPYC).", "Together these used 20 vCPU-minutes."]}}